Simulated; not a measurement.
{"material": "amorphous Si₇₅Al₁₆Ge₉ oxide", "family": "silicate glasses and oxynitrides", "design": {"base": "Si", "second": "Ge", "second_percent": 9, "third": "Al", "third_percent": 16, "fourth": null, "fourth_percent": 0, "nitrogen": 0}, "nominal_atomic_percent": {"Al": 5.48, "Ge": 3.08, "O": 65.75, "Si": 25.68}, "method": "One cell of this glass, which learned potentials quenched from the melt and DFT then relaxed. One cell's values scatter about the glass's. Springs kept the hot anions from pairing. So fast a quench leaves more disorder than a real glass has, and the composition may really crystallise or unmix. VASP then calculated the cells in r²SCAN+rVV10 at one k-point, without spin. A cell counts as relaxed if no force is over 0.15 eV/Å. A learned potential proposes how the ions follow a strain or a field, and directions in which it slides are pinned. That can leave one cell's modulus a fifth too high. The moduli are Voigt's averages, an upper bound. Neighbours are counted within 1.32 times the cation's usual distance to its three nearest anions, and their means are over the cations. The mean bond length averages each kind of bond's median. The formation energy is from the elements' crystals and molecules, whose runs had their own cutoff and k-meshes, with no correction. The electrons' responses are plain r²SCAN's. The spectrum is of independent electrons on a finer mesh, with the empty bands raised by HSE06's shift. Tauc's line is fitted where α is 30,000 to 200,000 per cm, and no gap is given where it ends well below the cells' lowest transitions. The index is at 633 nm, from ε∞ in a finite field, with that spectrum's dispersion.", "check_against_measurements": {"summary": "Against measurements on dense films and bulk glasses of oxides and oxynitrides, this method's mean error, and its root-mean-square error in a change, were: density 1% low and 5% (45 cases); Young's modulus 18% low and 21% (29 cases); index 1% high and 3% (34 cases); dielectric constant κ 3% low and 37% (76 cases); Tauc gap 13% low and 23% (31 cases, and 1 with no value). Over amorphous materials of all sorts, they were 1% high and 2% for 50 bond lengths, and 1% high and 13% for 53 coordination numbers. No formation energy or thermal conductivity was compared.", "properties": {"density": {"bar": "met", "least_change_taken_as_resolved": "12%"}, "Young's modulus": {"bar": "missed, with an error in a change of 21% (23% among films), against a bar of 11% and 64% for predicting no change", "least_change_taken_as_resolved": "26%"}, "refractive index": {"bar": "missed, with an error in a change of 4.1% among films, against a bar of 3.5% and 19% for predicting no change", "least_change_taken_as_resolved": "7%"}, "dielectric constant κ": {"bar": "missed, with an error in a change of 37% (45% among films), against a bar of 15% and 90% for predicting no change", "least_change_taken_as_resolved": "57%"}, "Tauc gap": {"bar": "missed, with an error in a change of 23%, against a bar of 9% and 39% for predicting no change", "least_change_taken_as_resolved": "26%"}, "mean bond length": {"bar": "missed, with an error in a change of 2.7% among films, against a bar of 2% and 22% for predicting no change", "least_change_taken_as_resolved": "4%"}, "mean coordination number": {"bar": "missed, with an error in a change of 13% (15% among films), against a bar of 10% and 69% for predicting no change", "least_change_taken_as_resolved": "17%"}}}, "atoms_in_the_cell": {"Al": 6, "Ge": 3, "O": 67, "Si": 26}, "density_g_per_cm3": 2.555, "youngs_modulus_gpa": 76.848, "mean_coordination": 4.086, "mean_bond_length_angstrom": 1.661, "formation_energy_ev_per_atom": -2.889, "static_dielectric_constant": 4.727, "refractive_index": 1.518, "tauc_gap_ev": 6.239, "bulk_modulus_gpa": 42.063, "shear_modulus_gpa": 32.14, "electronic_dielectric_constant": 2.279, "hse06_gap_between_levels_at_gamma_ev": 5.792, "failures": [], "structure_from_the_learned_potential": {"cubic_cell_side_angstrom": 11.269, "positions_angstrom": {"Al": [[8.157, 10.24, 4.747], [7.452, 2.859, 1.954], [10.916, 10.804, 4.25], [6.246, 1.565, 6.375], [9.546, 9.1, 6.852], [7.364, 5.442, 2.605]], "Ge": [[10.228, 6.242, 3.372], [10.214, 6.037, 7.458], [10.979, 8.286, 1.338]], "O": [[7.453, 9.494, 11.163], [4.07, 10.476, 3.536], [7.844, 0.711, 5.317], [8.462, 4.296, 1.67], [0.934, 3.664, 10.04], [4.031, 1.841, 0.619], [2.869, 8.576, 10.199], [8.651, 3.284, 5.152], [9.914, 7.386, 0.335], [5.214, 8.595, 2.117], [0.742, 3.02, 5.688], [7.792, 9.351, 6.419], [8.004, 7.129, 9.925], [5.157, 8.608, 6.596], [8.883, 4.874, 7.342], [3.028, 8.574, 5.03], [11.218, 1.213, 9.124], [4.571, 1.643, 7.377], [2.713, 4.122, 0.724], [10.056, 10.157, 8.129], [3.801, 3.856, 7.128], [10.798, 5.406, 1.919], [3.905, 6.437, 6.529], [10.434, 6.68, 9.058], [4.101, 3.196, 2.883], [2.653, 8.408, 7.597], [8.469, 0.369, 0.79], [3.358, 4.369, 9.433], [3.822, 10.517, 8.587], [10.419, 9.864, 0.91], [8.411, 1.837, 2.942], [6.645, 9.745, 4.054], [8.517, 6.284, 3.568], [4.898, 4.707, 4.896], [9.561, 4.982, 10.778], [5.607, 2.128, 4.843], [0.448, 5.233, 7.082], [5.853, 11.005, 6.944], [3.279, 10.988, 6.003], [10.341, 1.283, 4.754], [1.26, 10.235, 8.87], [5.627, 7.736, 10.833], [5.074, 2.617, 9.559], [6.635, 9.032, 8.72], [9.33, 10.572, 3.208], [9.895, 7.447, 6.545], [1.386, 8.179, 1.006], [2.508, 1.987, 8.829], [6.507, 2.668, 0.581], [3.667, 6.918, 0.907], [6.574, 3.91, 3.143], [6.144, 10.97, 1.83], [2.319, 4.943, 5.178], [11.014, 5.33, 4.616], [1.806, 2.271, 2.258], [10.682, 2.997, 0.975], [9.899, 9.921, 5.363], [7.241, 2.692, 7.264], [1.752, 6.147, 10.598], [6.092, 0.464, 10.65], [10.77, 7.892, 3.044], [9.897, 2.413, 7.164], [1.368, 10.528, 4.177], [6.199, 6.242, 1.67], [0.445, 0.502, 6.762], [1.258, 1.376, 11.23], [10.952, 0.752, 2.085]], "Si": [[1.173, 2.072, 9.76], [11.048, 1.855, 6.188], [4.199, 0.088, 7.268], [3.204, 2.846, 1.6], [9.465, 6.544, 10.326], [0.812, 4.649, 5.613], [3.73, 4.95, 5.984], [2.638, 9.414, 8.851], [0.553, 1.886, 1.32], [9.681, 11.059, 1.687], [5.394, 1.927, 10.966], [0.061, 11.114, 8.25], [9.942, 4.418, 0.973], [6.944, 8.337, 10.15], [3.665, 7.998, 6.408], [5.244, 3.421, 3.99], [5.213, 7.355, 1.096], [6.378, 9.432, 7.192], [7.006, 10.946, 0.455], [2.432, 7.447, 0.018], [2.886, 10.163, 4.621], [8.608, 3.373, 6.813], [2.216, 4.595, 10.508], [3.828, 3.006, 8.546], [8.725, 1.812, 4.484], [5.513, 9.946, 2.94]]}}, "structure_relaxed_by_dft": {"cubic_cell_side_angstrom": 11.235, "positions_angstrom": {"Al": [[8.135, 10.203, 4.721], [7.446, 2.854, 1.935], [10.878, 10.774, 4.198], [6.244, 1.55, 6.349], [9.528, 9.067, 6.811], [7.344, 5.425, 2.616]], "Ge": [[10.206, 6.23, 3.384], [10.213, 6.023, 7.435], [10.936, 8.267, 1.338]], "O": [[7.422, 9.457, 11.138], [4.058, 10.467, 3.52], [7.819, 0.709, 5.298], [8.443, 4.301, 1.66], [0.907, 3.649, 10.011], [4.012, 1.826, 0.62], [2.875, 8.549, 10.184], [8.624, 3.285, 5.139], [9.853, 7.362, 0.357], [5.184, 8.589, 2.088], [0.772, 2.996, 5.673], [7.777, 9.319, 6.393], [7.983, 7.098, 9.884], [5.139, 8.595, 6.562], [8.875, 4.865, 7.341], [3.016, 8.548, 5.0], [11.152, 1.203, 9.116], [4.558, 1.648, 7.363], [2.693, 4.107, 0.713], [10.016, 10.108, 8.108], [3.752, 3.837, 7.081], [10.789, 5.397, 1.927], [3.89, 6.419, 6.514], [10.427, 6.693, 9.032], [4.094, 3.203, 2.87], [2.647, 8.399, 7.576], [8.442, 0.388, 0.756], [3.326, 4.36, 9.38], [3.821, 10.494, 8.58], [10.377, 9.842, 0.889], [8.407, 1.835, 2.923], [6.616, 9.708, 4.048], [8.492, 6.272, 3.574], [4.907, 4.699, 4.883], [9.568, 4.964, 10.737], [5.585, 2.107, 4.826], [0.484, 5.207, 7.076], [5.844, 10.981, 6.929], [3.269, 10.951, 5.991], [10.315, 1.276, 4.737], [1.254, 10.206, 8.872], [5.606, 7.687, 10.798], [5.048, 2.628, 9.531], [6.609, 9.005, 8.695], [9.268, 10.529, 3.183], [9.892, 7.418, 6.496], [1.378, 8.166, 1.01], [2.485, 1.967, 8.801], [6.491, 2.654, 0.572], [3.643, 6.876, 0.918], [6.57, 3.885, 3.135], [6.139, 10.961, 1.831], [2.318, 4.946, 5.121], [10.955, 5.284, 4.628], [1.805, 2.257, 2.271], [10.649, 2.977, 0.997], [9.879, 9.902, 5.333], [7.219, 2.682, 7.247], [1.722, 6.133, 10.566], [6.049, 0.451, 10.601], [10.743, 7.885, 3.053], [9.878, 2.405, 7.137], [1.361, 10.508, 4.148], [6.169, 6.219, 1.693], [0.458, 0.49, 6.761], [1.251, 1.358, 11.207], [10.92, 0.729, 2.108]], "Si": [[1.151, 2.057, 9.736], [11.032, 1.837, 6.172], [4.186, 0.095, 7.254], [3.19, 2.841, 1.597], [9.448, 6.526, 10.291], [0.827, 4.625, 5.596], [3.717, 4.942, 5.947], [2.634, 9.391, 8.843], [0.553, 1.866, 1.336], [9.634, 11.029, 1.673], [5.369, 1.922, 10.927], [0.049, 11.072, 8.243], [9.931, 4.412, 0.976], [6.919, 8.298, 10.119], [3.65, 7.978, 6.382], [5.237, 3.408, 3.978], [5.185, 7.322, 1.099], [6.365, 9.405, 7.166], [6.978, 10.918, 0.442], [2.417, 7.422, 0.028], [2.874, 10.141, 4.6], [8.588, 3.369, 6.804], [2.19, 4.585, 10.464], [3.803, 2.99, 8.5], [8.705, 1.813, 4.471], [5.493, 9.926, 2.927]]}}, "run_times": ["melt and quench on the learned potential PET-MAD-S 1.6 (with VASP's single points, to correct its pressure), 6 runs (100 to 102 atoms): 4,518 to 6,684 s each on 4 vCPUs (AMD EPYC, Intel Xeon).", "r²SCAN+rVV10 relaxation in VASP, 6 runs (100 to 102 atoms): 471 to 1,527 s each on 16 vCPUs (AMD EPYC, Intel Xeon).", "r²SCAN response to a field in VASP, 4 runs (100 to 102 atoms): 878 to 2,119 s each on 16 vCPUs (AMD EPYC, Intel Xeon).", "r²SCAN+rVV10 force constants in VASP, 4 runs (100 to 102 atoms): 1,044 to 1,245 s each on 16 vCPUs (AMD EPYC, Intel Xeon).", "r²SCAN+rVV10 elastic constants in VASP, 6 runs (100 to 102 atoms): 1,814 to 2,762 s each on 16 vCPUs (AMD EPYC, Intel Xeon).", "HSE06 levels in VASP, 4 runs (100 to 102 atoms): 152 to 228 s each on 16 vCPUs (AMD EPYC, Intel Xeon).", "r²SCAN optical spectrum in VASP, 4 runs (100 to 102 atoms): 567 to 1,189 s each on 16 vCPUs (AMD EPYC, Intel Xeon).", "r²SCAN response to a field in VASP (again, by damped steps, as the Born charges had missed their sum rule), 3 runs (100 to 102 atoms): 1,461 to 2,928 s each on 16 vCPUs (AMD EPYC, Intel Xeon)."]}